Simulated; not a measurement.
{"formula": "Zr2NH2", "space_group": "P-3m1", "property": "optical response and colour of a metal", "method": {"name": "r²SCAN", "program": "dft", "known_error": "In our tests on 21 metals, its reflectance near 633 nm missed the measured one by 4 percentage points in the median, but by 19 to 28 in copper, TiN and AuAl₂, and in an earlier test by 38 in VN."}, "notes": ["The spectrum is that of independent particles, without local fields or spin–orbit coupling. The free electrons' damping isn't calculated, but taken as 0.1 eV. The transitions between bands are smeared by 0.1 eV, and their lifetimes, which would smooth peaks and dips, are left out.", "A reflectance is a flat surface's at normal incidence, and the colour is that of its mirror reflection in daylight. They and ε are means over polarisations. The film is free-standing and has that mean ε, and the sunlight is AM1.5G. The sphere is far smaller than the wavelength, and a value for a range is a mean over photon energy.", "The lowest plasmon is taken as the first energy at which ε₁ rises through zero with an ε₂ under 2, or under 5 if that zero is sharp. The strongest peak of energy loss can lie far higher. Over 8 eV ε₁ often grazes zero, so the plasmon can be many eV wide, and another zero could have counted. Its energy hasn't been tested against measurement."], "structure": {"cell": {"a": 3.284, "c": 5.483}, "sites": [["Zr", "2d", "1/3", "2/3", 0.2335], ["N", "1a", 0, 0, 0], ["H", "2d", "1/3", "2/3", 0.6138]], "relaxed_in": "r²SCAN", "starting_structure": "a calculated one, made by putting other elements into a structure from the Materials Project or the Crystallography Open Database and relaxing it with the learned potential PET-OMat"}, "values": {"unscreened_plasma_energy_of_free_electrons_eV": 6.32, "least_unscreened_plasma_energy_over_polarisations_eV": 5.89, "polarisation_of_plasmon_and_onset": "along c", "lowest_plasmon_eV": 17.49, "interband_onset_eV": null, "reflectance_percent": {"450 nm": 52, "550 nm": 57, "633 nm": 67, "650 nm": 69}, "permittivity_at_633_nm": {"ε1": -9.9, "ε2": 11}, "interband_ε2": {"0.5 eV": 43, "0.75 eV": 36, "1 eV": 26, "1.25 eV": 21, "1.5 eV": 17, "2 eV": 10, "3 eV": 8.5, "5 eV": 3.0}, "plasmonic_quality_−ε1/ε2_at_633_nm": 0.88, "colour_CIELAB": {"L*": 81, "a*": 4, "b*": 7, "C*": 8}, "sunlight_absorbed_by_an_opaque_piece_percent": 31, "daylight_through_a_10_nm_film_percent": 37, "width_of_hyperbolic_range_eV": 0.0, "absorption_of_a_small_sphere_in_water_um2_per_um3": {"400 to 700 nm": 25, "700 to 1350 nm": 4.3}, "mean_interband_ε2_from_800_to_2500_nm": 28}, "ground_state": {"method": "r²SCAN", "program": "dft", "energy_above_hull_meV_per_atom": 0, "magnetic_order": "none"}, "notes_on_the_results": {"notes": ["The free electrons' plasma energy is 6.32 eV (5.9 across c and 7.1 along c). The plasmon is given for light polarised along c, where the crystal conducts best. That polarisation's ε₁ first rises through zero at 4.45 eV, but with an ε₂ of 3.0 that is too damped to count as a plasmon. With such a loss a zero counts only if its width is under a fifth of its energy, and this one's width is 2.34 eV. The lowest zero that is sharp, or has little loss, is the plasmon at 17.49 eV.", "For light polarised along c, the ε₂ of the transitions between bands is already over 1 at 0.3 eV, the lowest energy that is looked at, so no onset is given. A clear window, in which it stays under 1 just above the plasmon, is looked for only where the plasmon lies under 5 eV.", "Between 0.5 and 5 eV, a small sphere of it in water absorbs with its most prominent peak at 3.77 eV, where its cross-section for each volume is 77 μm² per μm³ and ε is −2.1 + 3.7i for the polarisation that absorbs most. The sphere's plasmon needs ε₁ near −3.5 and a small ε₂.", "From 4.26 eV to 4.44 eV, ε₁ is negative for one polarisation and positive for another. But to count as hyperbolic it has to be larger in size than ε₂ in both, and no such range is 0.05 eV wide. Within that stretch it comes nearest at 4.38 eV, where ε is 0.19 + 4.3i across c and −0.14 + 3.1i along c."]}, "run_times": {"this_property": ["r²SCAN single point with independent-particle optics (5 atoms, 1,352 k-points, 45 bands, k·p interpolation between the k-points): 16 s on 4 vCPUs (AMD EPYC)."]}}